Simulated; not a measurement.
{"formula": "ScCoPdIn", "space_group": "F-43m", "property": "magnetocrystalline anisotropy and orbital moments", "method": {"name": "r²SCAN with spin–orbit coupling, in the projected form, by second variation, summed by tetrahedra", "program": "dft", "known_error": "On 20 ferromagnetic metals in our tests, given their measured structures and orders, it had the measured easy direction for 16 and the anisotropy constant within a factor of two for 10, but another order can reverse its sign. r²SCAN has no unique form for spins that can tilt. On 60 random magnets with small cells, in the DFT code but with smearing, older PAW data and coarser k-meshes, the spin–orbit part in its multicollinear form, which we trust less, differed from the projected form's by a median of 21%, and had the other sign for 6. In the projected form, second variation came within 10% of self-consistent runs for 56 of the 58 of those that had both."}, "notes": ["The anisotropy is for 0 K, and includes the dipolar energy. We haven't tested the orbital moments against measurements.", "The remaining notes are on the crystal's structure and ground state.", "r²SCAN puts the magnetic metals Cr, Fe and Co too low in energy beside many of their compounds, so one that has been made can seem unstable, most of all where that element is among its competing phases.", "r²SCAN can give a metal moments that are too large, or that the real one lacks, and can choose the wrong order."], "structure": {"cell": {"a": 6.421}, "sites": [["Sc", "4a", 0, 0, 0], ["Co", "4c", 0.25, 0.25, 0.25], ["Pd", "4d", 0.75, 0.75, 0.75], ["In", "4b", 0.5, 0.5, 0.5]], "relaxed_in": "r²SCAN", "starting_structure": "a calculated one from the Open Quantum Materials Database"}, "values": {"anisotropy_constant_MJ_per_m3": -0.4, "anisotropy_energy_meV_per_magnetic_atom": -0.17, "easy_plane_at_right_angles_to": "c", "direction_is_clear_of_the_k_point_error": true, "orbital_moments_μB": {"spins along c": {"Co": 0.062, "Pd": 0.01}, "spins along a": {"Co": 0.065, "Pd": 0.002}}}, "ground_state": {"method": "r²SCAN", "program": "dft", "energy_above_hull_meV_per_atom": 42, "magnetic_order": "antiferromagnetic"}, "notes_on_the_results": {"notes": ["In the calculated order, spins are opposed in 2/3 of the Co–Co pairs at 4.54 Å and in none at 6.42 Å. The real crystal's pattern can be another.", "Spin–orbit coupling is added to the collinear state by second variation. In r²SCAN the spin moments within atomic spheres are Co ±1.67, Pd ±0.05 μB.", "The spins lie in the plane at right angles to c. Along c they cost 0.166 meV per magnetic atom more, so K = −0.40 MJ/m³, to within about 0.01 from the k-points and how they are summed. The order has less symmetry than the crystal, and this is for the domain whose spins are reversed by the shortest step along [011] and kept by that along [110].", "In meV per magnetic atom, the energy along a less that along c is made of −0.159 from spin–orbit coupling in second variation with smearing, −0.001 from removing the smearing and −0.006 from the dipolar fields between the atoms (without a sample's shape). Half the change in each element's spin–orbit energy is Sc +0.006, Co −0.068, Pd −0.116, In +0.020. That splits what two elements cause together equally between them, and would add up to the first part if second order were exact.", "Orbital moments are means over a site's atoms, projected on orthogonalised (Löwdin) atomic orbitals, in second variation, and positive where parallel to the atom's spin.", "The dipolar part is summed over the spin density of the run without spin–orbit coupling. It leaves out each atom's field on itself, taking an atom to be all the points that lie nearest to it.", "In its projected form, r²SCAN sees the spin density only along the direction that is being tested, so a tilt of the spins away from that direction has no exchange field.", "The finest k-mesh has 2,048 points. The directions' energies are summed on it by tetrahedra, which have no smearing but converge more slowly with the k-mesh. The density, the spin and orbital moments and the elements' shares have a Gaussian smearing of 0.1 eV. The PAW data and the cutoff, of 561 eV, are the defaults of the DFT code."]}, "run_times": {"this_property": ["r²SCAN single point (8 atoms, 256 k-points, spin-polarised): 55 s on 4 vCPUs (Intel Xeon).", "NumPy and SciPy, dipolar sum over the spin density: 6 s on 4 vCPUs (Intel Xeon).", "r²SCAN single point with force-theorem magnetic anisotropy, continued from the converged state (8 atoms, 256 k-points, 2,048-point k-mesh for the non-self-consistent bands, spin-polarised): 12 min on 4 vCPUs (Intel Xeon).", "Together these used 52 vCPU-minutes."]}}